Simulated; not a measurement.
{"formula": "Na6Zn(SO4)4·2H2O", "space_group": "P-1", "property": "effective masses", "method": {"name": "r²SCAN without spin–orbit coupling or phonons, as the bare bands' conductivity masses, averaged over each edge's carriers at 300 K", "program": "The DFT code and BoltzTraP2 26.3.1", "known_error": "We have no test on bands as narrow as its holes', whose masses depend strongly on the functional, and whose real carriers often hop as small polarons, while in our tests the electrons' masses of 12 semiconductors were 8% off HSE06's."}, "notes": ["A carrier's mass is the harmonic mean over directions.", "The distance to the next band is the least at one k-point, among the states within 0.1 eV of the edge.", "Coordinates of k are in the reciprocal axes of the conventional cell.", "The remaining notes are on the crystal's structure and ground state.", "The gap in r²SCAN is typically 20 to 30% too narrow, by our tests."], "structure": {"cell": {"a": 6.033, "b": 6.759, "c": 10.076, "alpha": 109.38, "beta": 92.99, "gamma": 104.84}, "sites": [["Na", "2i", 0.0468, 0.4569, 0.6697], ["Na", "2i", 0.389, 0.1997, 0.4617], ["Na", "2i", 0.4424, 0.8128, 0.1044], ["Zn", "1a", 0, 0, 0], ["H", "2i", 0.0118, 0.2485, 0.8672], ["H", "2i", 0.0806, 0.3894, 0.0339], ["S", "2i", 0.123, 0.9415, 0.6746], ["S", "2i", 0.4445, 0.4058, 0.1996], ["O", "2i", 0.0152, 0.2773, 0.4236], ["O", "2i", 0.0141, 0.9017, 0.316], ["O", "2i", 0.0361, 0.734, 0.0388], ["O", "2i", 0.1744, 0.9307, 0.8189], ["O", "2i", 0.2655, 0.5211, 0.1967], ["O", "2i", 0.335, 0.1642, 0.1228], ["O", "2i", 0.348, 0.0146, 0.6279], ["O", "2i", 0.365, 0.5172, 0.8735], ["O", "2i", 0.4635, 0.5531, 0.6522]], "relaxed_in": "r²SCAN", "starting_structure": "a calculated one from the Materials Project"}, "values": {"electron_mass_mₑ": 0.53, "electron_masses_by_direction_mₑ": {"at 19° from [110]": 0.51, "at 13° from [111]": 0.54, "at 27° from [1−10]": 0.55}, "electron_density_of_states_mass_mₑ": 0.53, "effective_density_of_conduction_states_at_300_K_per_cm3": 9.6e+18, "conduction_bottom_at": "Γ", "distance_to_the_next_conduction_band_eV": 1.72, "hole_mass_mₑ": 10, "hole_masses_by_direction_mₑ": {"at 19° from the normal to the bc plane": 7.2, "at 10° from c": 11, "at 27° from [1−10]": 18}, "hole_density_of_states_mass_mₑ": 11, "effective_density_of_valence_states_at_300_K_per_cm3": 9.3e+20, "valence_top_at": "near k = (−0.03, 0.14, 0.05)", "distance_to_the_next_valence_band_eV": 0.01}, "ground_state": {"method": "r²SCAN", "program": "dft", "energy_above_hull_meV_per_atom": 0, "magnetic_order": "none"}, "notes_on_the_results": {"notes": ["The valence band comes within 0.02 eV of its top at Γ too."]}, "run_times": {"this_property": ["r²SCAN single point with band energies, 6 runs (33 atoms, 24 k-points): from 6 s (bands at 1 k-point) to 41 s (bands at 320 k-points) on 16 vCPUs (AMD EPYC), summing to 2.4 min.", "BoltzTraP2, band interpolation and Boltzmann transport (33 atoms, 12 bands, 607 irreducible k-points): 14 s on 4 vCPUs (Intel Xeon).", "Together these used 40 vCPU-minutes."]}}